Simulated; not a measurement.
{"formula": "Ba2HfTiO6", "space_group": "P4mm", "property": "electric field gradients and quadrupole couplings", "method": {"name": "r²SCAN", "program": "dft", "known_error": "In our tests on 74 crystals, 83 quadrupole couplings of various elements lay typically 10% from the measured ones, and within 25% four times in five, though small ones can be far off."}, "notes": ["The gradients are for atoms at rest. Vzz is the tensor's principal value of largest size. A coupling is the size of eQVzz/h, for the isotope's tabulated quadrupole moment Q (Stone, IAEA, INDC(NDS)-0833, 2021). A site's number counts its element's sites in the structure's order.", "Spin–orbit coupling is left out, which can move the gradients at and beside Hf. In our tests it moved some heavy elements' by next to nothing, and Bi's in Bi₂Se₃ by over half.", "The remaining notes are on the crystal's structure and ground state.", "The gap in r²SCAN is typically 20 to 30% too narrow, by our tests."], "values": {"sites": {"Ba": {"Vzz_1e21_V_per_m2": 1.37, "asymmetry": 0.38, "isotope": "137Ba", "quadrupole_coupling_size_MHz": 7.8, "highest_NQR_line_MHz": 3.99}, "Hf": {"Vzz_1e21_V_per_m2": -1.75, "asymmetry": 0.0, "isotope": "177Hf", "quadrupole_coupling_size_MHz": 143, "highest_NQR_line_MHz": 30.6}, "Ti": {"Vzz_1e21_V_per_m2": 2.98, "asymmetry": 0.0, "Vzz_axis": "along c (towards a neighbouring O)", "isotope": "49Ti", "quadrupole_coupling_size_MHz": 17.8, "highest_NQR_line_MHz": 3.82}, "O1": {"Vzz_1e21_V_per_m2": 0.186, "asymmetry": 0.0, "isotope": "17O", "quadrupole_coupling_size_MHz": 0.115, "highest_NQR_line_MHz": 0.034}, "O2": {"Vzz_1e21_V_per_m2": 1.34, "asymmetry": 0.0, "isotope": "17O", "quadrupole_coupling_size_MHz": 0.828, "highest_NQR_line_MHz": 0.249}, "O3": {"Vzz_1e21_V_per_m2": 1.44, "asymmetry": 0.43, "isotope": "17O", "quadrupole_coupling_size_MHz": 0.891, "highest_NQR_line_MHz": 0.258}}}, "structure": {"cell": {"a": 5.75, "c": 4.173}, "sites": [["Ba", "2c", 0.5, 0, 0], ["Hf", "1a", 0, 0, 0.4912], ["Ti", "1b", 0.5, 0.5, 0.529], ["O", "1a", 0, 0, 0.9874], ["O", "1b", 0.5, 0.5, 0.9613], ["O", "4d", 0.257, 0.257, 0.4826]], "relaxed_in": "r²SCAN", "starting_structure": "a calculated one, made by putting other elements into a structure from the Materials Project or the Crystallography Open Database and relaxing it with the learned potential PET-OMat"}, "ground_state": {"method": "r²SCAN", "program": "dft", "energy_above_hull_meV_per_atom": 2, "magnetic_order": "none"}, "run_times": {"this_property": ["r²SCAN single point with electric field gradients (10 atoms, 300 k-points): 23 s on 4 vCPUs (AMD EPYC)."]}}